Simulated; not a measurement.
{"formula": "NaSbO3", "space_group": "Fd-3m", "property": "spin–orbit splittings at the band edges", "method": {"name": "r²SCAN with spin–orbit coupling", "program": "dft", "known_error": "In our tests on 11 semiconductors with no atom heavier than tellurium, r²SCAN's split-off energies were typically 5% under the measured ones (in Carrier and Wei, arXiv:cond-mat/0403409), while its gaps are usually too narrow, and its spin splittings have had only one test against measurement (Sakano et al., arXiv:1205.3005)."}, "notes": ["The bands, and so the gap, were made self-consistent with spin–orbit coupling, with no atom moved.", "The crystal has an inversion, which with time reversal keeps every level twofold, so no band's spins are split.", "Coordinates of k are in the reciprocal axes of the conventional cell.", "The remaining notes are on the crystal's structure and ground state.", "A real form can lie above another if it is made at high pressure or temperature. DFT can also misrank two forms, as r²SCAN puts rutile above anatase, and hcp Co above bcc.", "The gap in r²SCAN is typically 20 to 30% too narrow, by our tests."], "caution": "The crystal's structure or ground state is in some doubt; see the notes after the results.", "structure": {"origin_choice": 2, "cell": {"a": 10.261}, "sites": [["Na", "16c", 0, 0, 0], ["Sb", "16d", 0.5, 0.5, 0.5], ["O", "48f", 0.4236, 0.125, 0.125]], "relaxed_in": "r²SCAN", "starting_structure": "a calculated one from the Materials Project"}, "values": {"r²SCAN_gap_without_the_coupling_eV": 2.48, "r²SCAN_gap_with_the_coupling_eV": 2.48, "valence_top_at": "near k = (0.67, 0.67, 0)", "conduction_bottom_at": "Γ", "valence_spin_splitting_meV": 0, "valence_spin_splitting_coefficient_α_eV_Å": 0, "conduction_spin_splitting_meV": 0, "conduction_spin_splitting_coefficient_α_eV_Å": 0}, "measured": ["Measured on NaSbO3 (ilmenite, R-3): band gap 3.6 eV."], "ground_state": {"method": "r²SCAN", "program": "dft", "energy_above_hull_meV_per_atom": 40, "magnetic_order": "none"}, "notes_on_the_results": {"notes": ["Without the coupling, neither edge is a threefold level that lies clear of the other bands, so no split-off energy is given.", "The remaining notes are on the crystal's structure and ground state.", "The crystal lies 40 meV per atom above another structure of this formula, a measured one (COD 9005220) in space group R-3."]}, "run_times": {"this_property": ["r²SCAN+SOC single point with band energies (20 atoms, 4×4×4 k-mesh, with a search for the band edges over many further k-points): 12 s on 16 vCPUs (AMD EPYC)."]}}